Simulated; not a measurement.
{"material": "amorphous Zr₀.₉Ti₀.₁O₂ on Ge₇Sn", "family": "amorphous insulators on silicon, germanium and other cubic channels", "design": {"channel": "Ge7Sn", "host": "Zr", "guest": "Ti", "share": 0.1, "nitrogen": 0}, "what": "one periodic stack of amorphous Zr₀.₉Ti₀.₁O₂ and Ge₇Sn(001), with two interfaces", "formula": "Sn12Ti4Zr38Ge76O100", "method": "A stack is periodic, with two abrupt interfaces on Ge₇Sn(001), and has no native oxide, interlayer, hydrogen or fixed charge. The insulator has just enough extra anions to take the electrons of the faces' cut bonds. The channel is an unstrained, ordered cell of eight atoms, and not a random alloy. The insulator was melted and quenched between the faces by the learned potential PET-MAD, with every mass set to 25 u, under restraints that keep the channel whole, its back bonds free of anions, the anions apart and the film unpolarised. Then r²SCAN relaxed it for up to about eight steps at one k-point, with the channel's inner planes held, and lined up the two sides by the potentials at their atoms. The insulator's edges are medians over 6 cells of the glass alone, which PET-MAD quenched and r²SCAN relaxed. They are from PBE0 with 1/ε∞ of exact exchange, in one snapshot of PET-MAD's zero-point and 300 K vibrations. The channel's edges are HSE06's at r²SCAN's lattice, with the valence edge raised as spin–orbit coupling raises r²SCAN's. The code is our DFT code, but for the channel's lattice and spin–orbit shift and the glass's ε∞, which are VASP's.", "check_against_measurements": {"summary": "This method failed its check, against internal photoemission from one group on 12 channels and photoemission from seven groups on silicon. Between channels, a change in the insulator's conduction edge over the channel's valence edge was 0.68 eV off (root mean square), where 0.5 was allowed and predicting no change gives 0.70. A change of insulator was 0.69 eV off for electrons, against 0.64, and 0.87 for holes, against 0.92. Without silica, both were about twice as far off as predicting no change. Against internal photoemission, the conduction edges of insulators other than silica lay 0.5 eV too low on silicon, on average, and 0.5 eV too high on germanium. Barriers for holes were 0.7 eV too high on average, and Al₂O₃'s and HfO₂'s on silicon 0.9 to 2.3 eV too high. Nine of the alloy channels weren't compared, SiGe among them. The channel's gap, which the barrier for electrons subtracts, is unchecked, as are the density, the permittivity and the bonds.", "properties": {}}, "caveats": ["The potential feels no long-range field, and it sets where the ions near the interface end up, and so the interface's dipole. Melting eight pairs again in r²SCAN moved their mean barriers by up to 0.7 eV, and the standard errors leave that out.", "A stack has a gap if r²SCAN gives it over 0.3 eV at its one k-point. The others are averaged in, and the mean is unsound if they are the majority.", "By our own rule, a cell is partly crystallised if its cations' strongest Bragg peak is over half a perfect crystal's. Glassy ones have 0.15 to 0.4 of it, and some lie between.", "The hybrid's gaps of these glasses can miss those of real films by about 2 eV either way. Silica's is 9.9 eV against a measured 8.9 (Afanas'ev and Stesmans, 2000)."], "caution": "Some of these results are doubtful; see the notes after them.", "this_stack": {"electron_barrier_ev": 2.781, "hole_barrier_ev": 2.725, "r2scan_gap_at_one_k_point_ev": 0.68}, "mean_of_all_stacks": {"electron_barrier_ev": 2.5, "hole_barrier_ev": 3.007, "percent_with_a_gap": 90.0}, "partly_crystallised": false, "strongest_bragg_peak_of_the_cations": 0.238, "mean_atom_of_the_channel_faces": {"bonds_to_insulator_anions": 1.938, "bonds_to_insulator_cations": 0.0, "bonds_along_the_face": 0.125, "share_with_under_four_bonds": 0.062}, "largest_force_left_ev_angstrom": 0.129, "quench_ps": 13.8, "structure_from_learned_potential": {"lattice_angstrom": [[11.592, 0.0, 0.0], [0.0, 11.592, 0.0], [0.0, 0.0, 31.104]], "sites_fractional": [["Ge", 0.0001, 0.0264, 0.4535], ["Ge", 0.2221, 0.2058, 0.4599], ["Ge", 0.9932, 0.4506, 0.4738], ["Ge", 0.2226, 0.7929, 0.4701], ["Ge", 0.6038, 0.0988, 0.4866], ["Ge", 0.8281, 0.3114, 0.4902], ["Ge", 0.5127, 0.4768, 0.4679], ["Ge", 0.6892, 0.7172, 0.4617], ["Ge", 0.12, 0.3601, 0.4175], ["Sn", 0.4035, 0.0838, 0.4267], ["Ge", 0.1141, 0.8844, 0.4116], ["Sn", 0.3595, 0.6246, 0.4303], ["Ge", 0.6347, 0.3549, 0.4164], ["Sn", 0.8291, 0.1542, 0.4206], ["Ge", 0.5907, 0.8792, 0.4184], ["Sn", 0.8759, 0.6144, 0.4274], ["Ge", 0.9923, 0.2472, 0.3713], ["Ge", 0.2511, 0.9977, 0.3711], ["Ge", 0.996, 0.7457, 0.3732], ["Ge", 0.2426, 0.4959, 0.3751], ["Ge", 0.4964, 0.2422, 0.3735], ["Ge", 0.7344, 0.9889, 0.3733], ["Ge", 0.4878, 0.7413, 0.3728], ["Ge", 0.7478, 0.4942, 0.373], ["Ge", 0.125, 0.125, 0.3276], ["Ge", 0.375, 0.375, 0.3276], ["Ge", 0.125, 0.625, 0.3276], ["Ge", 0.375, 0.875, 0.3276], ["Ge", 0.625, 0.125, 0.3276], ["Ge", 0.875, 0.375, 0.3276], ["Ge", 0.625, 0.625, 0.3276], ["Ge", 0.875, 0.875, 0.3276], ["Ge", 0.0041, 0.9959, 0.2826], ["Ge", 0.2459, 0.2541, 0.2826], ["Ge", 0.0041, 0.4959, 0.2826], ["Ge", 0.2459, 0.7541, 0.2826], ["Ge", 0.5041, 0.9959, 0.2826], ["Ge", 0.7459, 0.2541, 0.2826], ["Ge", 0.5041, 0.4959, 0.2826], ["Ge", 0.7459, 0.7541, 0.2826], ["Ge", 0.125, 0.375, 0.2345], ["Sn", 0.375, 0.125, 0.2345], ["Ge", 0.125, 0.875, 0.2345], ["Sn", 0.375, 0.625, 0.2345], ["Ge", 0.625, 0.375, 0.2345], ["Sn", 0.875, 0.125, 0.2345], ["Ge", 0.625, 0.875, 0.2345], ["Sn", 0.875, 0.625, 0.2345], ["Ge", 0.0041, 0.2541, 0.1863], ["Ge", 0.2459, 0.9959, 0.1863], ["Ge", 0.0041, 0.7541, 0.1863], ["Ge", 0.2459, 0.4959, 0.1863], ["Ge", 0.5041, 0.2541, 0.1863], ["Ge", 0.7459, 0.9959, 0.1863], ["Ge", 0.5041, 0.7541, 0.1863], ["Ge", 0.7459, 0.4959, 0.1863], ["Ge", 0.125, 0.125, 0.1413], ["Ge", 0.375, 0.375, 0.1413], ["Ge", 0.125, 0.625, 0.1413], ["Ge", 0.375, 0.875, 0.1413], ["Ge", 0.625, 0.125, 0.1413], ["Ge", 0.875, 0.375, 0.1413], ["Ge", 0.625, 0.625, 0.1413], ["Ge", 0.875, 0.875, 0.1413], ["Ge", 0.004, 0.9953, 0.0964], ["Ge", 0.2452, 0.2573, 0.0915], ["Ge", 0.0024, 0.501, 0.0923], ["Ge", 0.2544, 0.7464, 0.0947], ["Ge", 0.5064, 0.9963, 0.095], ["Ge", 0.7466, 0.2537, 0.0973], ["Ge", 0.5025, 0.4969, 0.0936], ["Ge", 0.7483, 0.7577, 0.0937], ["Ge", 0.1291, 0.3893, 0.0406], ["Sn", 0.3816, 0.1243, 0.0448], ["Ge", 0.1194, 0.8629, 0.0518], ["Sn", 0.3882, 0.629, 0.04], ["Ge", 0.6247, 0.369, 0.0486], ["Sn", 0.8814, 0.1333, 0.0488], ["Ge", 0.6352, 0.8865, 0.0455], ["Sn", 0.8723, 0.6317, 0.0418], ["Ge", 0.9846, 0.2775, 0.9962], ["Ge", 0.2313, 0.9912, 0.0062], ["Ge", 0.0231, 0.7462, 0.9945], ["Ge", 0.2304, 0.5366, 0.988], ["Ge", 0.5231, 0.2426, 0.9955], ["Ge", 0.7286, 0.0404, 0.9974], ["Ge", 0.53, 0.7647, 0.994], ["Ge", 0.7576, 0.4722, 0.9997], ["O", 0.509, 0.7396, 0.7914], ["Zr", 0.9133, 0.8524, 0.7336], ["O", 0.436, 0.9839, 0.579], ["O", 0.4714, 0.3062, 0.948], ["Zr", 0.269, 0.9602, 0.5619], ["O", 0.7762, 0.0577, 0.8567], ["Zr", 0.1115, 0.8552, 0.8972], ["O", 0.1241, 0.728, 0.5053], ["O", 0.6356, 0.2058, 0.7825], ["Zr", 0.6113, 0.0498, 0.5857], ["O", 0.1308, 0.6492, 0.9761], ["Zr", 0.0416, 0.5794, 0.7159], ["O", 0.0979, 0.0021, 0.6607], ["O", 0.8301, 0.2703, 0.8834], ["O", 0.647, 0.444, 0.6978], ["O", 0.5922, 0.6069, 0.477], ["Zr", 0.0268, 0.4644, 0.5912], ["O", 0.3622, 0.5089, 0.6367], ["O", 0.843, 0.6125, 0.8992], ["Zr", 0.7246, 0.317, 0.827], ["O", 0.7652, 0.6245, 0.788], ["Zr", 0.6781, 0.7806, 0.7891], ["O", 0.873, 0.3789, 0.9766], ["O", 0.0455, 0.0313, 0.8937], ["O", 0.5611, 0.9685, 0.8964], ["Zr", 0.0027, 0.4042, 0.7914], ["Zr", 0.4204, 0.1881, 0.663], ["Zr", 0.1213, 0.1782, 0.6469], ["O", 0.1573, 0.9091, 0.8279], ["Zr", 0.2969, 0.438, 0.7015], ["O", 0.5392, 0.0748, 0.6428], ["O", 0.0932, 0.2433, 0.7802], ["Zr", 0.1367, 0.737, 0.7997], ["Zr", 0.7564, 0.5417, 0.733], ["O", 0.6504, 0.9781, 0.5201], ["Zr", 0.5504, 0.3327, 0.741], ["O", 0.0221, 0.6045, 0.7859], ["O", 0.232, 0.128, 0.5855], ["O", 0.9802, 0.1281, 0.6084], ["O", 0.4747, 0.7069, 0.6522], ["O", 0.2468, 0.6349, 0.8297], ["Zr", 0.1596, 0.1278, 0.9311], ["O", 0.5917, 0.4691, 0.6016], ["O", 0.257, 0.2671, 0.675], ["O", 0.998, 0.2108, 0.9438], ["O", 0.0468, 0.774, 0.635], ["O", 0.0548, 0.4529, 0.5247], ["Zr", 0.2558, 0.3052, 0.802], ["O", 0.3557, 0.367, 0.852], ["O", 0.219, 0.9534, 0.9484], ["Zr", 0.3939, 0.9318, 0.9135], ["Zr", 0.6704, 0.8056, 0.6744], ["Ti", 0.8518, 0.2014, 0.5824], ["O", 0.4945, 0.6491, 0.8754], ["O", 0.731, 0.8832, 0.734], ["O", 0.0346, 0.74, 0.8578], ["O", 0.8805, 0.8107, 0.7929], ["O", 0.2877, 0.9055, 0.5008], ["Zr", 0.6434, 0.0567, 0.7448], ["Zr", 0.2831, 0.2839, 0.5698], ["O", 0.5214, 0.8884, 0.7032], ["Zr", 0.8082, 0.9006, 0.533], ["O", 0.5692, 0.2006, 0.8618], ["Zr", 0.9661, 0.9471, 0.6186], ["O", 0.5455, 0.1664, 0.5331], ["O", 0.8728, 0.2738, 0.7907], ["O", 0.3226, 0.0311, 0.6651], ["O", 0.3427, 0.0989, 0.9121], ["Ti", 0.2818, 0.9949, 0.8095], ["O", 0.1706, 0.6026, 0.59], ["O", 0.8976, 0.4689, 0.8382], ["O", 0.2813, 0.8023, 0.8934], ["O", 0.0858, 0.7747, 0.7323], ["O", 0.0946, 0.9198, 0.5708], ["O", 0.295, 0.1475, 0.8267], ["O", 0.4352, 0.2679, 0.5993], ["O", 0.4619, 0.3587, 0.6815], ["O", 0.6174, 0.7067, 0.9539], ["O", 0.3774, 0.3512, 0.7582], ["O", 0.3034, 0.8037, 0.6844], ["O", 0.02, 0.9924, 0.7407], ["O", 0.7075, 0.369, 0.5154], ["O", 0.2183, 0.2798, 0.91], ["Zr", 0.959, 0.1584, 0.7465], ["O", 0.6686, 0.4228, 0.7776], ["Zr", 0.1925, 0.924, 0.7085], ["O", 0.0066, 0.8239, 0.9468], ["O", 0.012, 0.2223, 0.6921], ["Zr", 0.8895, 0.6807, 0.6354], ["O", 0.4731, 0.4154, 0.5173], ["O", 0.7161, 0.7388, 0.8524], ["O", 0.9276, 0.9418, 0.4918], ["O", 0.1952, 0.5844, 0.6836], ["O", 0.9805, 0.5346, 0.6526], ["O", 0.2678, 0.5054, 0.9343], ["O", 0.8001, 0.0184, 0.5854], ["Ti", 0.6217, 0.0471, 0.8534], ["O", 0.267, 0.2712, 0.5077], ["Zr", 0.3834, 0.7316, 0.8398], ["O", 0.8094, 0.0222, 0.9497], ["O", 0.9131, 0.4593, 0.7357], ["Zr", 0.4351, 0.7348, 0.7298], ["O", 0.1459, 0.3345, 0.6044], ["O", 0.6925, 0.2152, 0.5934], ["O", 0.4368, 0.8662, 0.9698], ["O", 0.1509, 0.1234, 0.995], ["Zr", 0.8561, 0.4372, 0.9065], ["O", 0.0367, 0.4441, 0.9115], ["O", 0.1418, 0.4125, 0.834], ["Zr", 0.073, 0.7367, 0.5674], ["O", 0.8481, 0.862, 0.6626], ["O", 0.297, 0.8182, 0.5991], ["O", 0.2987, 0.7859, 0.7716], ["O", 0.744, 0.7554, 0.5115], ["O", 0.8984, 0.3474, 0.5899], ["O", 0.627, 0.6853, 0.7249], ["O", 0.3954, 0.9221, 0.8407], ["Zr", 0.6519, 0.6196, 0.8987], ["Zr", 0.5835, 0.3401, 0.5613], ["Zr", 0.5371, 0.5317, 0.6555], ["Zr", 0.8827, 0.6552, 0.8377], ["O", 0.1513, 0.4435, 0.7431], ["O", 0.4162, 0.5651, 0.719], ["O", 0.7072, 0.4874, 0.9468], ["O", 0.618, 0.9644, 0.8006], ["O", 0.2733, 0.0164, 0.7517], ["O", 0.897, 0.816, 0.5789], ["O", 0.7179, 0.6515, 0.6468], ["O", 0.8848, 0.6768, 0.7088], ["O", 0.6272, 0.1415, 0.9758], ["O", 0.11, 0.1109, 0.4789], ["O", 0.9433, 0.6139, 0.5758], ["O", 0.5218, 0.1657, 0.7172], ["O", 0.6888, 0.4525, 0.8683], ["O", 0.7986, 0.1019, 0.7287], ["Ti", 0.1791, 0.4278, 0.8938], ["Zr", 0.4167, 0.2496, 0.891], ["Zr", 0.4351, 0.9041, 0.6415], ["O", 0.6117, 0.8824, 0.6196], ["Zr", 0.8823, 0.1092, 0.9036], ["Zr", 0.2837, 0.6628, 0.6361], ["O", 0.8636, 0.1906, 0.5234]]}, "structure_after_r2scan": {"lattice_angstrom": [[11.592, 0.0, 0.0], [0.0, 11.592, 0.0], [0.0, 0.0, 31.104]], "sites_fractional": [["Ge", 0.0153, 0.0277, 0.457], ["Ge", 0.2313, 0.2084, 0.4627], ["Ge", 0.0001, 0.4492, 0.4791], ["Ge", 0.2296, 0.7913, 0.472], ["Ge", 0.6028, 0.1203, 0.4925], ["Ge", 0.844, 0.3036, 0.4943], ["Ge", 0.5221, 0.487, 0.4724], ["Ge", 0.6971, 0.7229, 0.4668], ["Ge", 0.125, 0.3631, 0.4192], ["Sn", 0.4078, 0.0841, 0.4267], ["Ge", 0.122, 0.8838, 0.4123], ["Sn", 0.3653, 0.6255, 0.4294], ["Ge", 0.6302, 0.3629, 0.4172], ["Sn", 0.8403, 0.1578, 0.4232], ["Ge", 0.5967, 0.8809, 0.4202], ["Sn", 0.88, 0.6143, 0.4289], ["Ge", 0.9965, 0.2505, 0.3723], ["Ge", 0.255, 0.002, 0.3713], ["Ge", 0.9979, 0.7472, 0.3741], ["Ge", 0.2457, 0.4962, 0.3752], ["Ge", 0.4982, 0.2438, 0.3739], ["Ge", 0.7386, 0.9936, 0.3751], ["Ge", 0.494, 0.7462, 0.3734], ["Ge", 0.7492, 0.4958, 0.3738], ["Ge", 0.125, 0.125, 0.3276], ["Ge", 0.375, 0.375, 0.3276], ["Ge", 0.125, 0.625, 0.3276], ["Ge", 0.375, 0.875, 0.3276], ["Ge", 0.625, 0.125, 0.3276], ["Ge", 0.875, 0.375, 0.3276], ["Ge", 0.625, 0.625, 0.3276], ["Ge", 0.875, 0.875, 0.3276], ["Ge", 0.0041, 0.9959, 0.2826], ["Ge", 0.2459, 0.2541, 0.2826], ["Ge", 0.0041, 0.4959, 0.2826], ["Ge", 0.2459, 0.7541, 0.2826], ["Ge", 0.5041, 0.9959, 0.2826], ["Ge", 0.7459, 0.2541, 0.2826], ["Ge", 0.5041, 0.4959, 0.2826], ["Ge", 0.7459, 0.7541, 0.2826], ["Ge", 0.125, 0.375, 0.2345], ["Sn", 0.375, 0.125, 0.2345], ["Ge", 0.125, 0.875, 0.2345], ["Sn", 0.375, 0.625, 0.2345], ["Ge", 0.625, 0.375, 0.2345], ["Sn", 0.875, 0.125, 0.2345], ["Ge", 0.625, 0.875, 0.2345], ["Sn", 0.875, 0.625, 0.2345], ["Ge", 0.0041, 0.2541, 0.1863], ["Ge", 0.2459, 0.9959, 0.1863], ["Ge", 0.0041, 0.7541, 0.1863], ["Ge", 0.2459, 0.4959, 0.1863], ["Ge", 0.5041, 0.2541, 0.1863], ["Ge", 0.7459, 0.9959, 0.1863], ["Ge", 0.5041, 0.7541, 0.1863], ["Ge", 0.7459, 0.4959, 0.1863], ["Ge", 0.125, 0.125, 0.1413], ["Ge", 0.375, 0.375, 0.1413], ["Ge", 0.125, 0.625, 0.1413], ["Ge", 0.375, 0.875, 0.1413], ["Ge", 0.625, 0.125, 0.1413], ["Ge", 0.875, 0.375, 0.1413], ["Ge", 0.625, 0.625, 0.1413], ["Ge", 0.875, 0.875, 0.1413], ["Ge", 0.003, 0.9956, 0.0981], ["Ge", 0.246, 0.2557, 0.0931], ["Ge", 0.0032, 0.5003, 0.0936], ["Ge", 0.2552, 0.7457, 0.0959], ["Ge", 0.5073, 0.9954, 0.0965], ["Ge", 0.7463, 0.2541, 0.0987], ["Ge", 0.5026, 0.4965, 0.0954], ["Ge", 0.749, 0.7572, 0.0956], ["Ge", 0.1295, 0.3864, 0.0433], ["Sn", 0.3812, 0.1219, 0.0468], ["Ge", 0.1181, 0.8625, 0.0552], ["Sn", 0.3909, 0.6289, 0.042], ["Ge", 0.6243, 0.3695, 0.0508], ["Sn", 0.8819, 0.1342, 0.0513], ["Ge", 0.6368, 0.8852, 0.0485], ["Sn", 0.8722, 0.6324, 0.0436], ["Ge", 0.9806, 0.2818, 0.001], ["Ge", 0.2253, 0.9939, 0.0118], ["Ge", 0.0246, 0.747, 0.9986], ["Ge", 0.2301, 0.5335, 0.9951], ["Ge", 0.5244, 0.24, 0.0001], ["Ge", 0.7317, 0.039, 0.0024], ["Ge", 0.5298, 0.7668, 0.9985], ["Ge", 0.7551, 0.4756, 0.0034], ["O", 0.5126, 0.7611, 0.7945], ["Zr", 0.9216, 0.8839, 0.7362], ["O", 0.446, 0.9925, 0.5813], ["O", 0.4734, 0.3031, 0.9529], ["Zr", 0.2807, 0.9645, 0.5628], ["O", 0.7647, 0.0545, 0.8667], ["Zr", 0.1143, 0.865, 0.9018], ["O", 0.1299, 0.7272, 0.5069], ["O", 0.6597, 0.2264, 0.7893], ["Zr", 0.6211, 0.0597, 0.5901], ["O", 0.1332, 0.6476, 0.9848], ["Zr", 0.0522, 0.6025, 0.7199], ["O", 0.1044, 0.0003, 0.6681], ["O", 0.8342, 0.2787, 0.8857], ["O", 0.6602, 0.4591, 0.7004], ["O", 0.6069, 0.6102, 0.4853], ["Zr", 0.0357, 0.4681, 0.5969], ["O", 0.3746, 0.5279, 0.6411], ["O", 0.8514, 0.6211, 0.902], ["Zr", 0.7561, 0.3463, 0.8258], ["O", 0.7807, 0.6398, 0.7891], ["Zr", 0.6874, 0.7919, 0.7901], ["O", 0.8714, 0.3836, 0.9812], ["O", 0.0417, 0.0359, 0.8997], ["O", 0.5647, 0.9446, 0.9073], ["Zr", 0.0224, 0.4237, 0.7938], ["Zr", 0.4357, 0.2084, 0.6681], ["Zr", 0.1486, 0.1736, 0.6515], ["O", 0.1728, 0.9297, 0.8349], ["Zr", 0.3088, 0.4546, 0.706], ["O", 0.5412, 0.0857, 0.6458], ["O", 0.115, 0.2604, 0.7878], ["Zr", 0.1433, 0.7638, 0.8017], ["Zr", 0.7717, 0.5635, 0.7323], ["O", 0.6673, 0.0022, 0.5236], ["Zr", 0.5675, 0.3519, 0.7447], ["O", 0.0352, 0.6215, 0.7904], ["O", 0.2449, 0.1322, 0.5877], ["O", 0.9983, 0.1338, 0.615], ["O", 0.4926, 0.7236, 0.6583], ["O", 0.2628, 0.6625, 0.8252], ["Zr", 0.1549, 0.1315, 0.9375], ["O", 0.6055, 0.478, 0.6055], ["O", 0.2722, 0.2826, 0.6795], ["O", 0.9955, 0.2163, 0.949], ["O", 0.0569, 0.7773, 0.6371], ["O", 0.0623, 0.4581, 0.5297], ["Zr", 0.2738, 0.3263, 0.8082], ["O", 0.3638, 0.3804, 0.86], ["O", 0.2101, 0.9542, 0.9549], ["Zr", 0.3953, 0.9371, 0.922], ["Zr", 0.6759, 0.8185, 0.678], ["Ti", 0.8669, 0.2042, 0.5889], ["O", 0.5005, 0.6618, 0.8791], ["O", 0.7356, 0.8969, 0.7357], ["O", 0.0406, 0.7564, 0.8595], ["O", 0.8873, 0.8306, 0.794], ["O", 0.2981, 0.8998, 0.5033], ["Zr", 0.6683, 0.076, 0.7529], ["Zr", 0.294, 0.2893, 0.5718], ["O", 0.5273, 0.9033, 0.706], ["Zr", 0.8192, 0.9151, 0.5367], ["O", 0.5442, 0.1691, 0.8693], ["Zr", 0.9815, 0.953, 0.6226], ["O", 0.543, 0.178, 0.5406], ["O", 0.8975, 0.2907, 0.791], ["O", 0.3238, 0.0541, 0.67], ["O", 0.3378, 0.1011, 0.9235], ["Ti", 0.2954, 0.0164, 0.8153], ["O", 0.179, 0.6141, 0.5933], ["O", 0.9041, 0.4777, 0.8401], ["O", 0.2865, 0.8129, 0.8977], ["O", 0.0932, 0.7901, 0.736], ["O", 0.1085, 0.921, 0.5739], ["O", 0.3059, 0.1665, 0.8364], ["O", 0.4429, 0.285, 0.6052], ["O", 0.4738, 0.3777, 0.6867], ["O", 0.6183, 0.7118, 0.9582], ["O", 0.3948, 0.3663, 0.7635], ["O", 0.313, 0.8193, 0.6868], ["O", 0.052, 0.0028, 0.7514], ["O", 0.7179, 0.3563, 0.5178], ["O", 0.2152, 0.2813, 0.914], ["Zr", 0.9929, 0.1691, 0.7532], ["O", 0.6859, 0.4453, 0.7788], ["Zr", 0.2143, 0.9415, 0.7184], ["O", 0.0095, 0.8175, 0.9495], ["O", 0.0411, 0.2228, 0.6975], ["Zr", 0.899, 0.6919, 0.6387], ["O", 0.4845, 0.4244, 0.5218], ["O", 0.7244, 0.7479, 0.8545], ["O", 0.9433, 0.9466, 0.4964], ["O", 0.2046, 0.5978, 0.6875], ["O", 0.9899, 0.5465, 0.657], ["O", 0.2693, 0.503, 0.9416], ["O", 0.8139, 0.0268, 0.5912], ["Ti", 0.6099, 0.0293, 0.8619], ["O", 0.2763, 0.279, 0.5093], ["Zr", 0.3965, 0.7519, 0.8441], ["O", 0.816, 0.0249, 0.9556], ["O", 0.9274, 0.4803, 0.7393], ["Zr", 0.4429, 0.7532, 0.7322], ["O", 0.1607, 0.3408, 0.6076], ["O", 0.7042, 0.2219, 0.5979], ["O", 0.4271, 0.8675, 0.9788], ["O", 0.1453, 0.1266, 0.0015], ["Zr", 0.8593, 0.4457, 0.9109], ["O", 0.0373, 0.4502, 0.918], ["O", 0.1537, 0.4327, 0.84], ["Zr", 0.0754, 0.7396, 0.5681], ["O", 0.8588, 0.8757, 0.6659], ["O", 0.3133, 0.8304, 0.6034], ["O", 0.3002, 0.8319, 0.7707], ["O", 0.7498, 0.7721, 0.5155], ["O", 0.9097, 0.3518, 0.5982], ["O", 0.6347, 0.7016, 0.7306], ["O", 0.4119, 0.9429, 0.847], ["Zr", 0.6596, 0.6307, 0.9015], ["Zr", 0.5951, 0.3479, 0.5655], ["Zr", 0.5495, 0.5458, 0.6584], ["Zr", 0.8911, 0.6677, 0.8401], ["O", 0.1669, 0.4601, 0.7489], ["O", 0.4238, 0.5832, 0.7241], ["O", 0.7108, 0.4964, 0.95], ["O", 0.6286, 0.974, 0.8037], ["O", 0.2883, 0.0544, 0.7586], ["O", 0.9057, 0.823, 0.5821], ["O", 0.7275, 0.6577, 0.6553], ["O", 0.897, 0.6971, 0.712], ["O", 0.6288, 0.1387, 0.9815], ["O", 0.1245, 0.1102, 0.4836], ["O", 0.9489, 0.6175, 0.58], ["O", 0.5544, 0.1858, 0.7197], ["O", 0.6985, 0.4671, 0.871], ["O", 0.8365, 0.0877, 0.7414], ["Ti", 0.1798, 0.4314, 0.9001], ["Zr", 0.4092, 0.2487, 0.8964], ["Zr", 0.4418, 0.9197, 0.6448], ["O", 0.6215, 0.8967, 0.6233], ["Zr", 0.8779, 0.1142, 0.9074], ["Zr", 0.2887, 0.677, 0.639], ["O", 0.8856, 0.1923, 0.5308]]}, "definitions": "The barrier for holes is the channel's valence edge less the insulator's, and that for electrons is the insulator's conduction edge less the channel's. By our own rule, the glass's valence edge passes over one filled level for every 20 anions, which in oxides usually puts it 0.2 to 0.7 eV under the highest, and with nitrogen can put it further. Its conduction edge passes over up to as many empty levels that are spread over fewer than ten atoms.", "notes_on_the_results": {"caveats": ["The channel has next to no gap in this calculation, and any that the real one has would lower the barrier for electrons."]}, "run_times": ["r²SCAN and HSE06 on the channel's crystal in our DFT code (8 atoms): 55 s on 16 vCPUs (Intel Xeon).", "melt, quench and vibrations of the glass with PET-MAD, 6 runs (99 atoms): 1,673 to 2,534 s each on 4 vCPUs (AMD EPYC, Intel Xeon).", "r²SCAN relaxation of the glass in our DFT code, 6 runs (99 atoms): 88 to 442 s each on 16 vCPUs (AMD EPYC, Intel Xeon).", "levels of the glass in our DFT code, once with HSE06 and twice with dielectric-dependent PBE0, 6 runs (99 atoms): 208 to 513 s each on 16 vCPUs (AMD EPYC, Intel Xeon).", "melt and quench of the insulator on the channel with PET-MAD, 10 runs (230 atoms): 555 to 1,229 s each on 16 vCPUs (AMD EPYC, Intel Xeon).", "r²SCAN relaxation of the stack in our DFT code, 10 runs (230 atoms): 255 to 760 s each on 16 vCPUs (AMD EPYC, Intel Xeon)."]}